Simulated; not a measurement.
{"formula": "TeS", "space_group": "P2_12_12_1", "property": "effective masses", "method": {"name": "r²SCAN+rVV10 without spin–orbit coupling or phonons, as the bare bands' conductivity masses, averaged over each edge's carriers at 300 K", "program": "The DFT code and BoltzTraP2 26.3.1", "known_error": "In our tests against HSE06 with spin–orbit coupling, r²SCAN's mean masses were 8% off for the electrons of 12 semiconductors and 13% off for the holes of nine, which were mostly too light."}, "notes": ["A carrier's mass is the harmonic mean over directions.", "The distance to the next band is the least at one k-point, among the states within 0.1 eV of the edge.", "Spin–orbit coupling on its heavy atoms can change the masses markedly.", "Spin–orbit coupling splits a degenerate valence top, and can make the holes' density-of-states mass lighter.", "Coordinates of k are in the reciprocal axes of the conventional cell.", "The remaining notes are on the crystal's structure and ground state.", "Without spin–orbit coupling, a narrow gap in r²SCAN+rVV10 of a compound of Sb, Te, Hg or Tl can be too wide as well as too narrow."], "values": {"electron_mass_mₑ": 0.73, "electron_masses_by_direction_mₑ": {"along c": 0.31, "along a": 1.3, "along b": 7.1}, "electron_density_of_states_mass_mₑ": 3.0, "effective_density_of_conduction_states_at_300_K_per_cm3": 1.3e+20, "conduction_bottom_at": "near k = (0.42, 0.22, 0)", "distance_to_the_next_conduction_band_eV": 0.0, "hole_mass_mₑ": 0.98, "hole_masses_by_direction_mₑ": {"along a": 0.57, "along b": 1.5, "along c": 1.6}, "hole_density_of_states_mass_mₑ": 1.8, "effective_density_of_valence_states_at_300_K_per_cm3": 6e+19, "valence_top_at": "zone-boundary point k = (0, 0.5, 0)", "distance_to_the_next_valence_band_eV": 0.0}, "structure": {"cell": {"a": 6.625, "b": 7.472, "c": 10.434}, "sites": [["Te", "4a", 0.2208, 0.0375, 0.3925], ["Te", "4a", 0.2554, 0.3637, 0.6928], ["S", "4a", 0.0764, 0.5583, 0.552], ["S", "4a", 0.1279, 0.0796, 0.6133]], "relaxed_in": "r²SCAN+rVV10", "starting_structure": "a calculated one from the Alexandria database"}, "ground_state": {"method": "r²SCAN+rVV10", "program": "dft", "energy_above_hull_meV_per_atom": 95, "magnetic_order": "none"}, "notes_on_the_results": {"notes": ["Two bands meet at the valence top.", "The remaining notes are on the crystal's structure and ground state.", "Another structure of this formula, one built by analogy with a form of TeSe, in space group P1, lies 56 meV per atom below the crystal."]}, "run_times": {"this_property": ["r²SCAN+rVV10 single point with band energies, 6 runs (16 atoms, 24 k-points): from 17 s (bands at 30 k-points) to 70 s (bands at 320 k-points) on 16 vCPUs (AMD EPYC), summing to 4.9 min.", "r²SCAN+rVV10 single point with band energies (16 atoms, 24 k-points, bands at 2 k-points): 15 s on 4 vCPUs (AMD EPYC).", "BoltzTraP2, band interpolation and Boltzmann transport (16 atoms, 6 bands, 658 irreducible k-points): 10 s on 4 vCPUs (AMD EPYC).", "Together these used 80 vCPU-minutes."]}}